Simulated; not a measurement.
{"formula": "K2MgMo2O8·2H2O", "space_group": "P-1", "property": "relaxed structure and formation energy", "method": {"name": "r²SCAN", "program": "dft", "known_error": "On oxides and halides in our tests, it missed measured formation enthalpies by 0.07 eV per atom and volumes by 1% on average. Its competing phases and elements may have used any of our builds. Put on one zero, their energies agreed within 0.13 meV per atom in nine of ten, but about one magnetic run in fifty ended in another state."}, "notes": ["A learned potential took the relaxation's first steps, and DFT finished it. No distortion of lower symmetry was looked for, except any that an order of spins or orbitals brings, so the crystal may be unstable against one.", "The hull is built from a list of measured and predicted phases of these elements, in the same method. Most of those were relaxed by a learned potential and then loosely by DFT, which in a few left the potential's cell as it was.", "In our tests the cohesive energies of 22 transition metals missed by 0.4 eV per atom on average, and a compound carries its elements' errors in proportion.", "The formation energy leaves out zero-point energy, which matters with so much hydrogen.", "A label such as O1 counts that element's sites, in the structure's order.", "The relaxed crystal is itself among the listed phases, one from the Materials Project.", "In a wide-gap oxide of Ti, V, Nb, Ta, Mo or W, the gap in r²SCAN is typically 0 to 15% below the measured edge of absorption, by our tests."], "caution": "Some of these results are doubtful; see the notes after them.", "structure": {"cell": {"a": 5.862, "b": 6.486, "c": 7.7, "alpha": 110.9, "beta": 96.28, "gamma": 109.25}, "sites": [["K", "2i", 0.3383, 0.7108, 0.2425], ["Mg", "1a", 0, 0, 0], ["Mo", "2i", 0.3281, 0.6634, 0.7619], ["O", "2i", 0.0515, 0.986, 0.2672], ["O", "2i", 0.1007, 0.7055, 0.8917], ["O", "2i", 0.2378, 0.3507, 0.6255], ["O", "2i", 0.3547, 0.8128, 0.613], ["O", "2i", 0.3783, 0.2318, 0.0722], ["H", "2i", 0.0745, 0.1317, 0.7041], ["H", "2i", 0.123, 0.1314, 0.389]], "relaxed_in": "r²SCAN", "before_relaxation": {"source": "a calculated one from the Materials Project", "space_group": "P-1", "cell": {"a": 6.009, "b": 6.55, "c": 7.956, "alpha": 111.39, "beta": 96.77, "gamma": 109.07}, "sites": [["K", "2i", 0.3307, 0.7029, 0.2463], ["Mg", "1a", 0, 0, 0], ["Mo", "2i", 0.3327, 0.6653, 0.7608], ["O", "2i", 0.0534, 0.9785, 0.2577], ["O", "2i", 0.1093, 0.7089, 0.8901], ["O", "2i", 0.2367, 0.3499, 0.6165], ["O", "2i", 0.3607, 0.8231, 0.6205], ["O", "2i", 0.3731, 0.2375, 0.0786], ["H", "2i", 0.078, 0.1335, 0.7156], ["H", "2i", 0.1247, 0.1276, 0.3763]]}}, "values": {"formation_energy_eV_per_atom": -1.985, "energy_above_hull_meV_per_atom": 0, "cohesive_energy_eV_per_atom": 4.74, "band_gap_eV": 4.81, "gap_is_direct": false, "least_direct_gap_eV": 4.85, "density_g_per_cm3": 3.05, "volume_Å3_per_atom": 13.13, "magnetic_order": "none", "dimensions_of_bonding": 3, "is_polar": false, "nearest_neighbours_Å": {"O–H": 0.98, "Mo–O": 1.74, "Mg–O": 2.09, "K–O": 2.67}, "neighbours": {"K": "8 O at 2.67 to 3.14 Å [1 more O at 3.57 Å]", "Mg": "6 O (2 at 2.09 and 4 at 2.10 Å) [MgO₆ octahedron]", "Mo": "4 O (1 at 1.74, 1 at 1.77 and 2 at 1.78 Å) [MoO₄ tetrahedron]", "O1": "2 H at 0.98 Å (104° apart), 1 Mg at 2.09 Å and 1 K at 2.80 Å", "O2 and O5": "1 Mo at 1.78 Å, 1 Mg at 2.10 Å and 2 K at 2.80 to 3.14 Å", "O3": "2 H at 1.75 and 1.77 Å (bonded to other atoms), 1 Mo at 1.77 Å and 1 K at 2.79 Å", "O4": "1 Mo at 1.74 Å and 2 K at 2.67 and 2.73 Å", "H1": "1 O at 0.98 Å, facing 1 O at 1.77 Å (O–H···O 166°)", "H2": "1 O at 0.98 Å, facing 1 O at 1.75 Å (O–H···O 169°)"}, "shortest_distances_of_other_pairs_Å": {"Mg–Mo": 3.54, "K–Mo": 3.58, "K–Mg": 3.88}, "lowest_mixture_of_other_formulas": [{"formula": "K2Mg2Mo3O12", "space_group": "P2_1/c", "share_of_atoms": 0.5, "formation_energy_eV_per_atom": -2.437, "structure_is_from": "the Materials Project"}, {"formula": "H2O", "space_group": "Cmc2_1", "share_of_atoms": 0.316, "formation_energy_eV_per_atom": -1.045, "structure_is_from": "the Materials Project"}, {"formula": "K2MoO4", "space_group": "C2/m", "share_of_atoms": 0.184, "formation_energy_eV_per_atom": -2.282, "structure_is_from": "the Materials Project"}], "energy_above_that_mixture_meV_per_atom": -16}, "measured": ["Measured: density 3.037 g/cm³ (triclinic, X-ray density, X-ray powder diffraction)."], "notes_on_the_results": {"notes": ["Through its 6 O, Mg shares corners with 4 Mo. Through its 4 O, Mo shares corners with 2 Mg. That count leaves out K.", "The formation energy is relative to bcc K, hcp Mg, bcc Mo, O₂ molecules and H₂ molecules.", "Learned potentials relaxed some other structures of this formula and put them higher, and DFT didn't calculate them, so one may still be lower.", "No moments survive from a start with parallel spins.", "The band gap is indirect, from the zone-boundary point k = (0, 0, 0.5) to Γ. The least direct gap lies at a point near k = (−0.03, 0.01, 0.13). Here k is in the reciprocal axes of the conventional cell."]}, "run_times": {"relaxation_and_ground_state": ["The learned potential PET-MAD, first guess at the structure, which DFT may not use (19 atoms): 12 s on 4 vCPUs (Intel Xeon).", "r²SCAN single point, 2 runs (19 atoms): 10 s (48 k-points, spin-polarised) and 13 s (160 k-points) on 16 vCPUs (AMD EPYC).", "r²SCAN relaxation (19 atoms, 48 k-points, 6 steps): 9 s on 16 vCPUs (AMD EPYC).", "r²SCAN single point with band energies, 2 runs (19 atoms, 48 k-points): 6 s (bands at 45 k-points) and 10 s (bands at 154 k-points) on 16 vCPUs (AMD EPYC).", "Together these used 14 vCPU-minutes."]}}